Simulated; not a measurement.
{"formula": "Ba2CuHfS5", "space_group": "Cmc2_1", "property": "relaxed structure and formation energy", "method": {"name": "r²SCAN+rVV10", "program": "dft", "known_error": "On compounds with a large volume per atom in our tests, it missed measured formation enthalpies by 0.06 eV per atom and volumes by 1.7% on average. Its competing phases and elements may have used any of our builds. Put on one zero, their energies agreed within 0.13 meV per atom in nine of ten, but about one magnetic run in fifty ended in another state."}, "notes": ["A learned potential took the relaxation's first steps, and DFT finished it. No distortion of lower symmetry was looked for, except any that an order of spins or orbitals brings, so the crystal may be unstable against one.", "The values with spin–orbit coupling rest on a further run, with no atom moved. All the others leave it out.", "The hull is built from a list of measured and predicted phases of these elements, in the same method. Most of those were relaxed by a learned potential and then loosely by DFT, which in a few left the potential's cell as it was.", "In our tests the cohesive energies of 22 transition metals missed by 0.4 eV per atom on average, and a compound carries its elements' errors in proportion.", "The states at the Fermi level are averaged over about 0.1 eV.", "A label such as Ba1 counts that element's sites, in the structure's order.", "The formation energy is relative to bcc Ba, fcc Cu, hcp Hf and orthorhombic S₈.", "Our list of phases has no other structure of this formula, so none was compared."], "values": {"formation_energy_eV_per_atom": -1.756, "energy_above_hull_meV_per_atom": 66, "cohesive_energy_eV_per_atom": 5.16, "band_gap_eV": 0.0, "states_at_fermi_level_per_eV_per_atom": 0.36, "unenhanced_sommerfeld_coefficient_mJ_per_K2_per_mol_of_atoms": 0.85, "density_g_per_cm3": 5.17, "volume_Å3_per_atom": 24.15, "magnetic_order": "none", "list_of_orders": [{"order": "spins opposed in all of the Cu–Cu pairs at 6.57 Å (0.2 μB on Cu)", "energy_meV_per_magnetic_atom": -4.3}, {"order": "parallel spins (0.1 μB on Cu)", "energy_meV_per_magnetic_atom": -2.4}, {"order": "no moments", "energy_meV_per_magnetic_atom": 0}], "formation_energy_with_spin_orbit_eV_per_atom": -1.755, "band_gap_with_spin_orbit_eV": 0.0, "states_at_fermi_level_with_spin_orbit_per_eV_per_atom": 0.36, "dimensions_of_bonding": 3, "is_polar": true, "nearest_neighbours_Å": {"Cu–S": 2.21, "Hf–S": 2.47, "Ba–S": 3.04}, "neighbours": {"Ba1": "8 S at 3.06 to 3.69 Å [1 more S at 4.36 Å]", "Ba2": "7 S at 3.04 to 3.27 Å [1 more S at 3.93 Å]", "Cu": "4 S (1 at 2.21, 2 at 2.25 and 1 at 2.58 Å) [CuS₄ tetrahedron, uneven bonds, angles 99 to 120°]", "Hf": "6 S at 2.47 to 2.63 Å [HfS₆ octahedron, angles 83 to 98°]", "S1": "2 Cu at 2.25 Å (120° apart), 1 Hf at 2.63 Å and 1 Ba at 3.69 Å", "S2": "2 Hf at 2.58 Å (98° apart) and 3 Ba (2 at 3.21 and 1 at 3.23 Å)", "S3": "1 Cu at 2.58 Å, 2 Hf at 2.61 Å and 3 Ba (1 at 3.27 and 2 at 3.30 Å)", "S4": "1 Hf at 2.47 Å and 4 Ba (2 at 3.10 and 2 at 3.11 Å)", "S5": "1 Cu at 2.21 Å and 4 Ba (2 at 3.04 and 2 at 3.06 Å)"}, "shortest_distances_of_other_pairs_Å": {"Cu–Hf": 3.37, "Ba–Cu": 3.81, "Ba–Ba": 3.9, "Cu–Cu": 3.9, "Hf–Hf": 3.9}, "lowest_mixture_of_other_formulas": [{"formula": "Ba2Cu2HfS5", "space_group": "C2/m", "share_of_atoms": 0.556, "formation_energy_eV_per_atom": -1.684, "structure_is_by_analogy": true}, {"formula": "BaHfS3", "space_group": "Pnma", "share_of_atoms": 0.232, "formation_energy_eV_per_atom": -2.164, "structure_is_from": "the Materials Project"}, {"formula": "BaS3", "space_group": "P-42_1m", "share_of_atoms": 0.111, "formation_energy_eV_per_atom": -1.321, "structure_is_from": "the Materials Project"}, {"formula": "Ba4HfS6", "space_group": "R-3c", "share_of_atoms": 0.102, "formation_energy_eV_per_atom": -2.35, "structure_is_by_analogy": true}], "energy_above_that_mixture_meV_per_atom": 66}, "structure": {"cell": {"a": 3.898, "b": 17.786, "c": 12.541}, "sites": [["Ba", "4a", 0, 0.1191, 0], ["Ba", "4a", 0, 0.1265, 0.3698], ["Cu", "4a", 0, 0.4447, 0.2551], ["Hf", "4a", 0, 0.2001, 0.6778], ["S", "4a", 0, 0.0523, 0.6654], ["S", "4a", 0, 0.2982, 0.0428], ["S", "4a", 0, 0.3062, 0.3155], ["S", "4a", 0, 0.3389, 0.683], ["S", "4a", 0, 0.4991, 0.4138]], "relaxed_in": "r²SCAN+rVV10", "before_relaxation": {"source": "a calculated one from the Alexandria database", "space_group": "Cmc2_1", "cell": {"a": 3.931, "b": 18.219, "c": 12.649}, "sites": [["Ba", "4a", 0, 0.1204, 0], ["Ba", "4a", 0, 0.1254, 0.3742], ["Cu", "4a", 0, 0.4413, 0.2562], ["Hf", "4a", 0, 0.2034, 0.6808], ["S", "4a", 0, 0.0598, 0.6673], ["S", "4a", 0, 0.2963, 0.0462], ["S", "4a", 0, 0.3027, 0.3175], ["S", "4a", 0, 0.3398, 0.6851], ["S", "4a", 0, 0.4971, 0.4126]]}}, "notes_on_the_results": {"notes": ["Through its 8 S, Ba1 shares faces with 2 Ba, edges with 4 Ba, 2 Cu and 3 Hf, and corners with 4 Ba, 2 Cu and 3 Hf. Through its 7 S, Ba2 shares faces with 2 Ba, edges with 4 Ba and 3 Hf, and corners with 4 Ba, 3 Cu and 2 Hf. Through its 4 S, Cu shares edges with 2 Ba and 2 Hf, and corners with 5 Ba and 2 Cu (Cu–S–Cu 120°). Through its 6 S, Hf shares edges with 6 Ba, 2 Cu and 2 Hf, and corners with 5 Ba.", "This is the lowest state found from 11 collinear starts. The list's distances and energies, per Cu, are from rougher runs with fewer k-points, on the structure relaxed from parallel spins. With the two compared states relaxed and with the full k-points, the lowest of them loses its moments."]}, "run_times": {"relaxation_and_ground_state": ["The learned potential PET-MAD, first guess at the structure, which DFT may not use (18 atoms): 14 s on 4 vCPUs (Intel Xeon).", "r²SCAN+rVV10 single point (18 atoms, 24 k-points, spin-polarised): 52 s on 4 vCPUs (AMD EPYC).", "r²SCAN+rVV10 single point, 17 runs: from 12 s (18 atoms, 80 k-points, light settings) to 1.8 min (18 atoms, 240 k-points, spin-polarised) on 16 vCPUs (AMD EPYC), summing to 14 min.", "r²SCAN+rVV10 relaxation (18 atoms, 120 k-points, 7 steps): 35 s on 16 vCPUs (AMD EPYC).", "r²SCAN+rVV10 single point with band energies (18 atoms, 120 k-points, bands at 122 k-points): 37 s on 16 vCPUs (AMD EPYC).", "r²SCAN+rVV10 single point with density of states (18 atoms, 81 k-points, 648-point k-mesh for the density of states): 31 s on 16 vCPUs (AMD EPYC).", "r²SCAN+rVV10+SOC single point with density of states (18 atoms, 81 k-points, 648-point k-mesh for the density of states): 2.0 min on 16 vCPUs (AMD EPYC).", "Together these used 4.7 vCPU-hours."]}}